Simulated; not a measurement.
{"film": "amorphous InGaZnO₄", "defect": "one H in an oxygen vacancy", "series": "Single H atoms in oxygen vacancies in amorphous InGaZnO₄, from site to site", "method": "Plane-wave PAW DFT in our DFT code, at the one k-point (¼, ¼, ¼) and at the film's own fixed lattice. r²SCAN found the structures, with the middle of a smooth cutoff at 330 eV in the searches and then at 540 eV. HSE06, DD-PBE0 and HISS are single points at those structures, at 510 eV. DD-PBE0 has 1/ε∞ = 0.276 of exact exchange, by the film's calculated ε∞, and HISS is a double range-separated hybrid. An even number of electrons was relaxed without spin, and then tested for a lower magnetic state in r²SCAN, but in the hybrids only at saddles with a narrow gap. \"HSE06, relaxed\" is no single point, but has each structure converged again in HSE06. At each charge DFT relaxed starting structures about the site, and for a full shell that stayed there a learned potential proposed more. The lowest form at the site was taken, which needn't be the lowest in the cell. Where hops were searched, it then settled, step by step, into any lower minimum that it reaches with its electrons kept, either over less than 0.2 eV or, if that minimum is no hop away, by a way no higher than its lowest hop. Values are for the settled form unless they say otherwise. Only forms with the H on metal were searched, and a hydroxyl beside trapped electrons may lie lower. Further electrons count as the defect's if a metal within 4.2 Å of the H has a good share of them, so their trap may be a new bond beside it. Some starts at −1 moved metals or an O by 1 to 3 Å to make room for one, and how fast such a form arises is unknown. The learned potential followed up only the first round of those starts, and only where that gave a new or lower form. A formation energy has the Fermi level at the conduction edge, counts O from ½O₂ and H from ½H₂ at rest, and has Kumagai and Oba's correction for a charge's images. A level (q/q′) is the Fermi level at which those charges tie. Levels are counted from the same method's conduction edge in the perfect cell, with its atoms at rest, so a negative one is in the gap and a positive one in the band. That edge is at Γ, from a 2×2×2 mesh. Electrons that spread over more than a quarter of the atoms are the band's, and give no value. Atoms' shares and charges, lengths and harmonic wavenumbers are r²SCAN's. A free energy adds the ideal gas and three modes for each atom that comes or goes, and no other change in the film's vibrations or edges. To see whether the glass itself had relaxed, each full shell's form was undone, with any missing O put back in the best of up to 25 holes. A form one hop away wasn't, and may include such a gain. It's the end of one of the lowest few hops, and others may end lower. In, Ga and Zn count as bonded to O within 2.65, 2.35 and 2.5 Å, and to H within 2.45, 2.2 and 2.25. A bond to O is broken or made if it passes that by 0.15 Å on both sides. Coordinates are in Å from the O, the vacant site, the H or the middle of two H.", "film's_making": "The film is modelled by 8 cubic, periodic and stoichiometric cells of 168 atoms, with no surface and no hydrogen of their own. A learned potential cooled each from a melt, at 10 K/ps from 1,900 to 700 K, at no pressure. r²SCAN relaxed the cells to zero pressure, though a cube keeps a shear stress of about 1 GPa, and aged them: it put a vacancy (neutral, and +2) or a proton at each O, or a hydride beside each metal atom, relaxed, undid that and relaxed again, and kept any form that was over 0.04 eV lower with no O–O or metal–metal bond. A wider search can still find lower ones. A sputtered or ALD film isn't made so, and its structure may differ.", "known_errors": "At 34 sites r²SCAN's search was repeated with twice the effort and another seed. Of their 60 forms, 49 kept their energy within 0.05 eV. Seven came out lower, by up to 0.4 eV (about 30% of r²SCAN's gap), and four higher, by up to 0.75. Forms in five compositions were relaxed again in cells eight times as large, in r²SCAN at the lower cutoff and with no new search. Some bare vacancies then gave their electrons to the band, and fell by 0.4 to 1.5 eV (30% of r²SCAN's gap or more), so the small cell can hold forms that a film wouldn't. They were all three neutral ones whose filled level lay within 0.3 eV of the conduction edge, three of 13 from there to 0.7, and seven of nine at +1 within 0.6, but none of 13 deeper forms. With electrons kept at the defect, 39 levels moved by 0.05 eV (root mean square; 4% of that gap), and 81 formation energies by 0.06, but 20 others, in which more than five atoms move over 0.5 Å, by 0.18 (15%). At the same structures, 16 r²SCAN levels differed in VASP by 0.04 eV, and 40 formation energies by 0.07 (root mean squares; 3 and 5% of the gap). From each method's conduction edge, 29 levels lay on average 0.57 eV higher in r²SCAN than in the RPA with G₀W₀'s edge, and 0.40 higher in HSE06 (19 and 14% of G₀W₀'s gap). DD-PBE0's and HISS's differed from the RPA's by 2 and 5% of it (root mean squares), though their gaps are 17% wider. Those tests were made before starts that rearrange the film were added at −1. With about twice the starts, that form's energy then stayed within 0.05 eV at 11 of 16 sites, fell at two, by up to 0.7 eV (about half of r²SCAN's gap), and rose at three, by up to 0.5. In cells eight times as large, 20 forms with two electrons trapped beside one H were relaxed again too. Five of the nine whose filled level lay over r²SCAN's conduction edge or within 0.3 eV of it gave them to the band, but none of 11 deeper ones. With their electrons kept, their levels moved by 0.05 eV (root mean square; 3% of r²SCAN's gap). ", "lab_check": "We found no measured thermodynamic level or formation energy of this defect in an amorphous film, so those and their trends with composition are unchecked. In crystalline ZnO, r²SCAN makes H on an O site a shallow donor, as is observed. Five of hydrogen's harmonic wavenumbers in crystalline ZnO and In₂O₃ were 5.3% from measured ones in r²SCAN (root mean square, with the stretches' anharmonicity taken out), which just misses our bar of 5%. This defect's two were 8% low and 5% high. HSE06's gap of amorphous InGaZnO₄ is 21% under measured ones, and DD-PBE0's and HISS's are 8 to 9% over.", "cell": {"atoms": "In24 Ga24 Zn24 O96", "side_Å": 12.75, "film's_density_g/cm³": 5.84}, "site": "cell 6, site 166 (InGaZn2), an O that was chosen at random, apart from its cell's others", "that_O_in_the_perfect_film": {"its_metals_(and_how_many_O_each_has)": "Ga at 1.89 Å (5 O), Zn at 2.07 Å (4 O), In at 2.13 Å (6 O), Zn at 2.15 Å (5 O)", "Bader_charge_e": -1.31, "electron's_potential_energy_over_the_mean_at_O_eV": 0.09, "atoms_within_3.5_Å_xyz": "O 0.00 0.00 0.00; Ga 0.67 1.26 1.24; Zn -1.39 0.20 -1.52; In 1.83 -0.99 -0.46; Zn -1.83 -0.42 1.04; O 2.45 0.95 0.39; O -0.93 0.96 2.32; O -1.70 -2.33 0.31; O -0.81 2.03 -2.01; O -2.99 0.23 -0.43; O 1.71 -0.43 -2.66; O -1.05 -1.29 -2.76; Zn -0.87 -2.85 -1.31; O 0.26 3.09 1.10; Zn 1.00 1.43 -2.80; O 1.13 -2.98 -1.19; O 2.35 -2.16 1.30"}, "cell's_gap_eV": {"r²SCAN": 1.39, "HSE06": 2.47, "DD-PBE0": 3.43, "HISS": 3.43, "HSE06, relaxed": 2.52}, "calculated_static_permittivity_in_the_correction": 13.1, "charges": [{"charge": "+1", "starting_structures": "26", "hydrogen_is": "H on metal", "hydrogen": [{"nearest_O_Å": 2.596, "its_metals": "Zn at 1.80 Å (3 O), In at 1.92 Å (5 O)", "Bader_charge_e": -0.47}], "from_the_chosen_site_Å": 0.53, "film's_change": {"furthest_move": "O by 0.45 Å", "bonds_broken": "1 Ga–O and 1 Zn–O"}, "atoms_within_3.5_Å_xyz": "H 0.00 0.00 0.00; Zn -1.34 0.43 -1.12; In 1.78 -0.73 -0.09; Zn -1.95 -0.15 1.45; Ga 0.79 1.71 1.78; O 2.17 1.27 0.64; O -1.52 -1.99 0.77; O -0.74 1.00 2.44; O -1.04 -1.02 -2.40; O -0.76 2.28 -1.54; Zn -0.84 -2.58 -0.91; O 1.74 -0.15 -2.29; O -2.95 0.51 -0.08; O 1.17 -2.72 -0.79; Zn 1.04 1.73 -2.37; O 2.37 -1.82 1.71", "H's_wavenumbers_cm⁻¹": [1320, 832, 712], "formation_energy_eV": {"r²SCAN": 3.11, "HSE06": 3.11, "DD-PBE0": 3.53, "HISS": 3.68, "HSE06, relaxed": 3.12}, "of_which_the_images'_correction_in_r²SCAN_eV": 0.08, "a_lower_form_one_hop_away": {"hop": "from H on metal to a hydroxyl", "barrier_in_r²SCAN_eV": 1.45, "formation_energy_eV": {"r²SCAN": 2.47, "HSE06": 2.44, "DD-PBE0": 2.87, "HISS": 3.09, "HSE06, relaxed": 2.46}}, "to_add_for_a_free_energy_eV": {"for its O, against 0.2 bar of O₂": {"100 °C": -0.39}, "for its H, against 0.05 bar of H₂": {"100 °C": 0.29, "250 °C": 0.41}, "note": "Those two gases can't be in equilibrium together. In H₂, water sets a far lower potential for O, which wasn't calculated."}}, {"charge": "0", "starting_structures": "9, of which 5 gave electrons to the conduction band", "hydrogen_is": "H on metal", "hydrogen": [{"nearest_O_Å": 2.502, "its_metals": "Ga at 1.73 Å (3 O), Zn at 1.88 Å (3 O)", "Bader_charge_e": -0.41}], "trapped_electrons": {"of_the_highest_filled_level": "In with 5 O has 19% (and gains 0.38 e), Ga with 3 O has 14% (and gains 0.49 e)", "closest_of_those_metals": "In–Ga at 3.00 Å, against 3.05 in the perfect film"}, "from_the_chosen_site_Å": 0.58, "film's_change": {"furthest_move": "O by 1.46 Å", "move_over_0.5_Å": "1 O", "bonds_broken": "1 In–O and 1 Ga–O", "bonds_made": "1 In–O"}, "trapped_electrons'_Kohn–Sham_level_eV": {"r²SCAN": -0.32, "HSE06": -0.93, "DD-PBE0": -1.79, "HISS": -1.53, "HSE06, relaxed": -0.78}, "formation_energy_eV": {"r²SCAN": 5.02, "HSE06": 4.96, "DD-PBE0": 5.01, "HISS": 5.3, "HSE06, relaxed": 4.94}}, {"charge": "−1", "starting_structures": "96, of which 70 gave electrons to the conduction band, 5 trapped their charge elsewhere in the film and 2 went to another place or bonding", "hydrogen_is": "H on metal", "hydrogen": [{"nearest_O_Å": 2.439, "its_metals": "Zn at 1.69 Å (3 O), Zn at 1.85 Å (4 O), Ga at 1.99 Å (3 O)", "Bader_charge_e": -0.5}], "trapped_electrons": {"of_the_highest_filled_level": "In with 3 O has 13% (and gains 0.64 e), Ga with 3 O has 11% (and gains 0.64 e), Zn with 3 O has 5% (and gains 0.09 e)", "closest_of_those_metals": "In–Ga at 2.65 Å, against 3.05 in the perfect film"}, "from_the_chosen_site_Å": 0.95, "film's_change": {"furthest_move": "O by 1.59 Å", "move_over_0.5_Å": "2 O and 1 In", "bonds_broken": "3 In–O, 1 Ga–O and 2 Zn–O", "bonds_made": "3 In–O"}, "atoms_within_3.5_Å_xyz": "H 0.00 0.00 0.00; Zn -0.84 -0.22 -1.46; Zn -1.32 -0.72 1.07; Ga 1.37 0.60 1.32; O -0.16 0.41 2.40; O -0.04 1.54 -1.98; O -2.60 -0.12 -0.47; O -0.83 -2.58 0.40; In -0.42 2.89 -0.29; O 1.15 2.48 1.16; O -0.31 -1.71 -2.62; In 3.05 -1.07 0.15; O -1.76 2.39 1.32; Zn 1.80 0.93 -2.71; Zn -0.02 -3.29 -1.18", "H's_wavenumbers_cm⁻¹": [1457, 1015, 605], "trapped_electrons'_Kohn–Sham_level_eV": {"r²SCAN": -0.68, "HSE06": -1.43, "DD-PBE0": -2.32, "HISS": -2.09, "HSE06, relaxed": -1.47}, "formation_energy_eV": {"r²SCAN": 4.72, "HSE06": 4.31, "DD-PBE0": 3.93, "HISS": 4.14, "HSE06, relaxed": 4.27}, "of_which_the_images'_correction_in_r²SCAN_eV": 0.09, "to_add_for_a_free_energy_eV": {"for its O, against 0.2 bar of O₂": {"100 °C": -0.39}, "for its H, against 0.05 bar of H₂": {"100 °C": 0.31}, "note": "Those two gases can't be in equilibrium together. In H₂, water sets a far lower potential for O, which wasn't calculated."}}], "level_(+1/−1)_from_the_conduction_edge_eV": {"r²SCAN": 0.8, "HSE06": 0.6, "DD-PBE0": 0.2, "HISS": 0.23, "HSE06, relaxed": 0.58}, "that_level_with_the_lower_forms_one_hop_away_eV": {"r²SCAN": 1.13, "HSE06": 0.93, "DD-PBE0": 0.53, "HISS": 0.52, "HSE06, relaxed": 0.91}, "stable_charge_at_the_conduction_edge,_before_any_hop": {"r²SCAN": "+1", "HSE06": "+1", "DD-PBE0": "+1", "HISS": "+1", "HSE06, relaxed": "+1"}, "those_methods_agree_on_it": true, "formation_energy_of_this_site's_vacancy_with_no_H,_before_any_settling_elsewhere,_by_charge_eV": {"+2": {"r²SCAN": 2.74, "HSE06": 2.92, "DD-PBE0": 3.77, "HISS": 3.93}, "0": {"r²SCAN": 3.59, "HSE06": 3.35, "DD-PBE0": 3.38, "HISS": 3.54, "HSE06, relaxed": 3.33}}, "energy_of_filling_it_from_H₂,_for_each_H,_with_electrons_at_the_conduction_edge_eV": {"from charge 0 to +1": {"r²SCAN": -0.48, "HSE06": -0.23, "DD-PBE0": 0.16, "HISS": 0.14, "HSE06, relaxed": -0.21}, "from charge +2 to +1": {"r²SCAN": 0.37, "HSE06": 0.19, "DD-PBE0": -0.23, "HISS": -0.25}}, "notes": ["At charge 0, in r²SCAN, the highest filled level lies over the conduction edge or within 0.6 eV of it, so in a larger cell the band may take its electrons."], "note_on_the_runs": "A run of rough relaxations has up to four, with the time of all and the steps of the longest.", "run_times": ["rough r²SCAN relaxations of a search, in our DFT code, 13 runs (168 atoms): 48 to 331 s each on 8 vCPUs (AMD EPYC).", "relaxations with a learned potential, and not DFT (168 atoms): 5 s on one shared H100.", "rough r²SCAN relaxations of a search, in our DFT code, 46 runs (168 atoms): 53 to 2,455 s each on 4 vCPUs (AMD EPYC, AMD EPYC 9755, Intel Xeon).", "r²SCAN relaxation and single point, in our DFT code, 3 runs (168 atoms): 223 to 644 s each on 8 vCPUs (AMD EPYC, AMD EPYC 9755).", "single points in HSE06, DD-PBE0, HISS, with the search for lower states, in our DFT code, 2 runs (168 atoms): 39 to 41 s each on one H200.", "HSE06 relaxation and single point, in our DFT code, 2 runs (168 atoms): 20 to 24 s each on one H200.", "r²SCAN force constants by finite differences, in our DFT code, 3 runs (168 atoms): 195 to 286 s each on 8 vCPUs (AMD EPYC, AMD EPYC 9755).", "single points in HSE06, DD-PBE0, HISS, with the search for lower states, in our DFT code, 2 runs (168 atoms): 52 to 142 s each on one H100.", "HSE06 relaxation and single point, in our DFT code, 2 runs (168 atoms): 22 to 64 s each on one H100.", "the molecule O₂ in each method, in our DFT code (2 atoms): 231 s on 8 vCPUs (AMD EPYC).", "the molecule H₂ in each method, in our DFT code (2 atoms): 114 s on 8 vCPUs (AMD EPYC).", "r²SCAN relaxation and single point, in our DFT code (168 atoms): 17 s on one H100.", "single points in r²SCAN, HSE06, DD-PBE0, HISS, with the search for lower states, in our DFT code (168 atoms): 146 s on one H100.", "single points in HSE06, with the search for lower states, in our DFT code (168 atoms): 40 s on one H100."]}